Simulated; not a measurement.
{"formula": "LiYO2", "space_group": "P2_1/c", "property": "Seebeck coefficient against doping and temperature", "of": {"carriers": "electrons"}, "method": {"name": "Boltzmann equation at a constant relaxation time, on r²SCAN's bands with spin–orbit coupling", "program": "The DFT code and BoltzTraP2 26.3.1", "known_error": "In our only tests with gaps over 1 eV in r²SCAN, on three oxides and TiCoSb, whose gaps reach 2.2 eV, it fell short of all 14 measured coefficients, typically by a third."}, "notes": ["BoltzTraP2 interpolated the bands from 438 k-points that symmetry leaves distinct, and misses further points near the edges by about 2 meV.", "Each mass is that of one parabolic band with as many electrons and the same conductivity or Seebeck coefficient.", "The values without an axis are for grains of all orientations side by side. In so low a symmetry the axes are the conductivity's principal ones, which are found anew at each doping and temperature.", "While one sign of carrier conducts, the coefficient depends on how the relaxation time changes with energy, and not on its length. The second set of values has scattering in proportion to the density of states, which in doped crystals missed measurements by more, nearly always falling short, and sometimes had the wrong sign.", "The highest power factor is sought among the dopings of 10¹⁷ to 10²¹ per cm³ that give the coefficient the carriers' own sign, and leave the Fermi level within 0.5 eV of the gap.", "Doping only moves the Fermi level in the static crystal's bands, which is crude at 10²¹ per cm³. Phonon drag and polarons are left out, and whether the crystal can be so doped or so heated isn't calculated.", "The remaining notes are on the crystal's structure and ground state.", "A real form can lie above another if it is made at high pressure or temperature. DFT can also misrank two forms, as r²SCAN puts rutile above anatase, and hcp Co above bcc.", "The gap in r²SCAN is typically 20 to 30% too narrow, by our tests."], "caution": "Some of these results are doubtful; see the notes after them.", "structure": {"cell": {"a": 6.2, "b": 6.099, "c": 6.31, "beta": 119.65}, "sites": [["Li", "4e", 0.203, 0.1596, 0.4259], ["Y", "4e", 0.2693, 0.6321, 0.5254], ["O", "4e", 0.0487, 0.6063, 0.7371], ["O", "4e", 0.4839, 0.1772, 0.1458]], "relaxed_in": "r²SCAN", "starting_structure": "a calculated one from the Materials Project"}, "values": {"net_doping_per_cm3": [1e+18, 1e+19, 1e+20, 1e+21], "seebeck_coefficient_microvolt_per_K": {"300 K": [-404, -214, -69, null], "600 K": [-495, -299, -125, null], "900 K": [-549, -352, -168, null]}, "seebeck_coefficient_with_scattering_by_density_of_states_microvolt_per_K": {"300 K": [-354, -170, -43, null], "600 K": [-445, -251, -86, null], "900 K": [-496, -300, -121, null]}, "seebeck_coefficient_by_axis_microvolt_per_K": {"best conducting": {"300 K": [-405, -214, -69, null], "600 K": [-495, -300, -126, null], "900 K": [-549, -352, -168, null]}, "second": {"300 K": [-404, -213, -69, null], "600 K": [-494, -299, -125, null], "900 K": [-548, -351, -167, null]}, "third": {"300 K": [-404, -214, -69, null], "600 K": [-495, -300, -126, null], "900 K": [-549, -352, -168, null]}}, "conductivity_over_relaxation_time_1e18_per_ohm_m_s": {"300 K": [0.056, 0.55, 5.3, null], "600 K": [0.054, 0.53, 5.1, null], "900 K": [0.052, 0.51, 5.0, null]}, "conductivity_over_relaxation_time_by_axis_1e18_per_ohm_m_s": {"best conducting": {"300 K": [0.069, 0.69, 6.5, null], "600 K": [0.067, 0.66, 6.4, null], "900 K": [0.064, 0.64, 6.2, null]}, "second": {"300 K": [0.05, 0.5, 4.7, null], "600 K": [0.048, 0.48, 4.6, null], "900 K": [0.046, 0.46, 4.4, null]}, "third": {"300 K": [0.048, 0.48, 4.6, null], "600 K": [0.047, 0.46, 4.5, null], "900 K": [0.045, 0.45, 4.3, null]}}, "fermi_level_above_the_conduction_band_bottom_eV": {"300 K": [-0.06, 0.01, 0.15, null], "600 K": [-0.17, -0.04, 0.13, null], "900 K": [-0.3, -0.12, 0.1, null]}, "conductivity_mass_in_electron_masses": {"300 K": [0.51, 0.51, 0.54, null], "600 K": [0.52, 0.53, 0.55, null], "900 K": [0.55, 0.55, 0.57, null]}, "seebeck_mass_in_electron_masses": {"300 K": [0.5, 0.5, 0.51, null], "600 K": [0.51, 0.51, 0.51, null], "900 K": [0.51, 0.51, 0.52, null]}, "highest_power_factor_over_relaxation_time_1e10_W_per_m_K2_s": {"300 K": 2.9, "600 K": 8.1, "900 K": 14}, "doping_at_that_power_factor_per_cm3": {"300 K": 3e+19, "600 K": 9e+19, "900 K": 2e+20}, "seebeck_coefficient_at_that_power_factor_microvolt_per_K": {"300 K": -131, "600 K": -135, "900 K": -139}, "gap_of_these_bands_eV": 4.84}, "ground_state": {"method": "r²SCAN", "program": "dft", "energy_above_hull_meV_per_atom": 15, "magnetic_order": "none"}, "notes_on_the_results": {"notes": ["The bands have a gap of 4.84 eV, against a gap of 4.85 eV without spin–orbit coupling.", "Within 0.3 eV of their bottom, the conduction bands have minima at Γ (one valley).", "A null Seebeck coefficient at one doping is where the Fermi level would lie over 0.5 eV beyond the gap, which wasn't calculated.", "The remaining notes are on the crystal's structure and ground state.", "The crystal lies 15 meV per atom above another structure of this formula, one built by analogy with a form of LiDyO₂, in space group Pnma."]}, "run_times": {"this_property": ["r²SCAN+SOC single point with band energies, 3 runs (16 atoms, 48 k-points): from 12 s (bands at 64 k-points) to 95 s (bands at 246 k-points) on 16 vCPUs, summing to 2.2 min.", "BoltzTraP2, band interpolation and Boltzmann transport (16 atoms, 14 bands, 438 irreducible k-points): 7 s on 4 vCPUs (AMD EPYC).", "BoltzTraP2, band interpolation and search for valleys (16 atoms, 14 bands, 438 irreducible k-points): 4 s on 4 vCPUs (AMD EPYC).", "Together these used 36 vCPU-minutes."]}}